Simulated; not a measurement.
{"formula": "ScAuAl2", "space_group": "Cmcm", "property": "Bader charges", "method": {"name": "r²SCAN, with Bader's analysis of the density", "program": "our DFT code", "known_error": "In our tests on over 100 crystals, our DFT code's and VASP's mean charges of an element differed by 0.01 e in the median, and by about 0.3 e at most, in perchlorates, where our DFT code's match a calculation with all the electrons."}, "notes": ["Sites are numbered by element in the order of the structure's list, and are given only where an element's atoms differ by 0.05 e or more.", "A Bader charge is not an oxidation state: in a salt it's usually smaller, and in an alloy it also counts how the atoms share the space.", "Our own script averages the atoms' charges, and gives any maximum of the density on a bond between two like atoms of a non-metal or metalloid to those atoms.", "Electrons between the atoms, as in an electride, count as an atom's unless the density has a maximum there.", "The values leave out spin–orbit coupling."], "caution": "The crystal's structure or ground state is in some doubt; see the notes after the results.", "values": {"mean_charges_e": {"Sc": 1.51, "Au": -3.01, "Al": 0.75}, "charges_of_unlike_sites_e": {"Al1": -0.16, "Al2": 1.66}, "mean_basin_volumes_Å3": {"Sc": 12.1, "Au": 32.9, "Al": 13.6}}, "structure": {"cell": {"a": 3.367, "b": 19.584, "c": 4.375}, "sites": [["Sc", "4c", 0, 0.095, 0.25], ["Au", "4c", 0, 0.3372, 0.25], ["Al", "4c", 0, 0.4666, 0.25], ["Al", "4c", 0, 0.7347, 0.25]], "relaxed_in": "r²SCAN", "starting_structure": "a calculated one from the Alexandria database"}, "ground_state": {"method": "r²SCAN", "program": "our DFT code", "energy_above_hull_meV_per_atom": 55, "magnetic_order": "none"}, "notes_on_the_results": {"notes": ["The remaining notes are on the crystal's structure and ground state.", "Another structure of this formula, one from Alexandria in space group Cmcm too but with its atoms arranged differently, lies 50 meV per atom below the crystal."]}, "run_times": {"this_property": ["Our DFT code, r²SCAN single point with Bader charges (8 atoms, 640 k-points): 36 s on 4 vCPUs (Intel Xeon)."]}}